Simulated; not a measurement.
{"formula": "Sc3ZnIn3", "space_group": "C2/m", "property": "magnetic ordering temperature, exchange couplings and magnons", "method": {"name": "r²SCAN linear response, with a classical Monte Carlo", "program": "The DFT code and UppASD 6.0.2"}, "notes": ["The spins are turned slightly, with all the electrons free to relax, and the energy is mapped on E = −Σ J e·e over pairs of unit vectors, so a positive J favours parallel spins.", "The Curie–Weiss temperature is much rougher than an ordering temperature, and can have the wrong sign where couplings compete.", "A coupling's neighbours are the number of such pairs that an atom of its first site has, on average.", "An element's sites are numbered as they come in the structure.", "The remaining notes are on the crystal's structure and ground state.", "r²SCAN can give a metal moments that are too large, or that the real one lacks, and can choose the wrong order."], "caution": "Some of these results are doubtful; see the notes after them.", "structure": {"cell": {"a": 9.799, "b": 9.473, "c": 6.771, "beta": 90.55}, "sites": [["Sc", "4i", 0.0021, 0, 0.2679], ["Sc", "8j", 0.2487, 0.2347, 0.736], ["Zn", "4i", 0.2692, 0, 0.4686], ["In", "4g", 0, 0.2776, 0], ["In", "4h", 0, 0.311, 0.5], ["In", "4i", 0.2712, 0, 0.026]], "relaxed_in": "r²SCAN", "starting_structure": "a calculated one from the Alexandria database"}, "values": {"curie_temperature_K": 104, "mean_field_temperature_K": 264, "curie_weiss_temperature_K": 264, "model_keeps_the_order": true, "magnon_bandwidth_meV": 294, "mean_spins_with_what_they_induce_μB": {"Sc1": 0.84}, "chief_couplings": [{"pair": "Sc1–Sc1", "distance_Å": 3.14, "neighbours": 1, "J_meV": 35.8}, {"pair": "Sc1–Sc1", "distance_Å": 3.63, "neighbours": 1, "J_meV": 20.5}, {"pair": "Sc1–Sc1", "distance_Å": 6.77, "neighbours": 2, "J_meV": 1.9}, {"pair": "Sc1–Sc1", "distance_Å": 6.81, "neighbours": 4, "J_meV": 0.9}, {"pair": "Sc1–Sc1", "distance_Å": 7.72, "neighbours": 4, "J_meV": 0.6}]}, "ground_state": {"method": "r²SCAN", "program": "dft", "energy_above_hull_meV_per_atom": 111, "magnetic_order": "ferromagnetic", "kind_of_order_is_decided_in_this_method": false}, "notes_on_the_results": {"notes": ["In this calculation it is a metal. The moment on Sc2 (0.11 μB) counts as induced, and not as a spin. Induced moments are by Hirshfeld's partitioning.", "All of one atom's couplings add up to: Sc1 +68.1 meV. The model fades them out between 12 and 24 Å, and each sum is of the faded ones, though the chief couplings are given whole.", "In the model this order is stable against every small turn, so no spiral, canting or other order lies lower.", "Moments this small change their size as they turn, which the model leaves out, so the temperatures may be wrong by a factor of two or more.", "The magnons are from linear spin-wave theory without anisotropy, and the stiffness D of ħω = Dq² is 268 meV Å², the geometric mean of three principal values that run from 69 to 1500. That is an exchange stiffness A of 0.58 pJ/m. But the long waves depend too much on distant couplings for that to be given as a value. The higher magnons would be broadened by the electrons' spin flips. The model holds these small moments at a fixed size, so its magnons may be far off.", "The response is on a k-mesh of 288 points, with a smearing of 0.1 eV.", "A metal's distant couplings converge slowly. In our test on 142 metals of up to 16 atoms, by the force theorem, a k-mesh 1.5 times as fine, with the couplings faded out by 36 Å, changed the mean-field temperature by a median 1%. It changed those stiffnesses and magnon speeds that we would give as values by a median 3%, and one in ten by over 14%, and it reversed the order's stability against small turns in 9 of the metals.", "The remaining notes are on the crystal's structure and ground state.", "The magnetic order is undecided, since the lowest states are too close to rank with confidence."]}, "run_times": {"this_property": ["r²SCAN single point (14 atoms, 48 k-points, spin-polarised, light settings): 27 s on 4 vCPUs (Intel Xeon).", "r²SCAN single point with exchange couplings (14 atoms, 288 k-points, spin-polarised): 11 min on 16 vCPUs (Intel Xeon).", "UppASD, classical Heisenberg Monte Carlo temperature scan with the model's ground state and spin waves (2 spins and 364 couplings per cell, supercells of some thousands of spins): 3.8 min on 2 vCPUs (AMD EPYC).", "Together these used 3.0 vCPU-hours."]}}